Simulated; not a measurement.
{"formula": "Cs4KCuO2S", "space_group": "P4/mmm", "property": "band gap", "method": {"name": "HSE06, without phonons or spin–orbit coupling, but for the values that name the coupling", "program": "dft", "known_error": "In our tests on 80 compounds of Cu or Ag, HSE06 missed the measured gap by 0.35 eV on average, and was usually too narrow."}, "notes": ["The remaining notes are on the crystal's structure and ground state.", "r²SCAN binds monovalent Cu in oxides too weakly against divalent Cu and the metal, by about 0.1 eV for each Cu atom in our test against measurement. So it makes Cu₂O unstable against CuO and Cu, though the real one is stable."], "structure": {"cell": {"a": 5.834, "c": 8.654}, "sites": [["Cs", "4i", 0, 0.5, 0.2525], ["K", "1a", 0, 0, 0], ["Cu", "1b", 0, 0, 0.5], ["O", "2g", 0, 0, 0.2941], ["S", "1c", 0.5, 0.5, 0]], "relaxed_in": "r²SCAN+rVV10", "starting_structure": "a calculated one from the Open Quantum Materials Database"}, "values": {"band_gap_eV": 2.22, "gap_type": "indirect, but nearly direct", "valence_top_at": "Z", "conduction_bottom_at": "Γ", "least_direct_gap_eV": 2.25, "least_direct_gap_at": "Γ", "band_gap_with_spin_orbit_eV": 2.2}, "ground_state": {"method": "r²SCAN+rVV10", "program": "dft", "energy_above_hull_meV_per_atom": 48, "band_gap_eV": 1.05, "magnetic_order": "none"}, "notes_on_the_results": {"notes": ["The gap with spin–orbit coupling is HSE06's, less the 0.02 eV that the coupling takes from the gap in r²SCAN on this structure."]}, "run_times": {"this_property": ["HSE06 single point with band energies (9 atoms, 64 k-points, bands at 1 k-point): 14 s on 16 vCPUs (Intel Xeon).", "r²SCAN single point, 2 runs (9 atoms): 5 s (36 k-points) and 13 s (150 k-points) on 4 vCPUs.", "r²SCAN single point with band energies, 4 runs (9 atoms, 36 k-points): from 6 s (bands at 9 k-points) to 12 s (bands at 20 k-points) on 4 vCPUs, summing to 35 s.", "r²SCAN+SOC single point with band energies (9 atoms, 36 k-points, with a search for the band edges over many further k-points): 21 s on 16 vCPUs (Intel Xeon).", "Together these used 13 vCPU-minutes.", "Of these, the runs added for a study of the band edges with spin–orbit coupling (methods run: r²SCAN, r²SCAN+SOC) used 9.1 vCPU-minutes.", "A calculation may also rest on runs that weren't added for it."]}}